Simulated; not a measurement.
{"formula": "Mg5Rh4Bi", "space_group": "P4/mmm", "property": "electric field gradients and quadrupole couplings", "method": {"name": "r²SCAN", "program": "dft", "known_error": "In our tests on 74 crystals, 83 quadrupole couplings of various elements lay typically 10% from the measured ones, and within 25% four times in five, though small ones can be far off."}, "notes": ["The gradients are for atoms at rest. Vzz is the tensor's principal value of largest size. A coupling is the size of eQVzz/h, for the isotope's tabulated quadrupole moment Q (Stone, IAEA, INDC(NDS)-0833, 2021, and for Bi arXiv:2503.19488). A site's number counts its element's sites in the structure's order. The gradients are calculated with harder PAW data than usual, which can change the gradients at elements other than Bi by about a tenth.", "Spin–orbit coupling is left out, which can move the gradients at and beside Bi. In our tests it moved some heavy elements' by next to nothing, and Bi's in Bi₂Se₃ by over half."], "caution": "Some of these results are doubtful; see the notes after them.", "structure": {"cell": {"a": 3.183, "c": 16.699}, "sites": [["Mg", "1a", 0, 0, 0], ["Mg", "2g", 0, 0, 0.1785], ["Mg", "2g", 0, 0, 0.3536], ["Rh", "2h", 0.5, 0.5, 0.0891], ["Rh", "2h", 0.5, 0.5, 0.2708], ["Bi", "1d", 0.5, 0.5, 0.5]], "relaxed_in": "r²SCAN", "starting_structure": "a calculated one from the Alexandria database"}, "values": {"sites": {"Mg1": {"Vzz_1e21_V_per_m2": 0.14, "asymmetry": 0.0, "isotope": "25Mg", "quadrupole_coupling_size_MHz": 0.659, "highest_NQR_line_MHz": 0.198}, "Mg2": {"Vzz_1e21_V_per_m2": -0.18, "asymmetry": 0.0, "isotope": "25Mg", "quadrupole_coupling_size_MHz": 0.887, "highest_NQR_line_MHz": 0.266}, "Mg3": {"Vzz_1e21_V_per_m2": 1.19, "asymmetry": 0.0, "isotope": "25Mg", "quadrupole_coupling_size_MHz": 5.74, "highest_NQR_line_MHz": 1.72}, "Rh1": {"Vzz_1e21_V_per_m2": -0.91, "asymmetry": 0.0}, "Rh2": {"Vzz_1e21_V_per_m2": 5.35, "asymmetry": 0.0}, "Bi": {"Vzz_1e21_V_per_m2": -8.86, "asymmetry": 0.0, "Vzz_axis": "along c", "isotope": "209Bi", "quadrupole_coupling_size_MHz": 90.4, "highest_NQR_line_MHz": 15.1}}}, "ground_state": {"method": "r²SCAN", "program": "dft", "energy_above_hull_meV_per_atom": 61, "magnetic_order": "none"}, "notes_on_the_results": {"notes": ["At Bi, a coarser mesh of k-points changes the gradient by 10%.", "By Löwdin's projections, Bi's p orbital along the axis of Vzz holds 1.43 electrons, and the two across it 1.15 each on average. These counts move charge from anions to cations, so they compare only between sites with like neighbours, and to about 0.03 electron. In our tests such counts followed large changes of a gradient, but not always those of about 10%.", "At Mg1, Mg2, Mg3, Rh1 and Rh2, a coarser mesh of k-points may change the gradient by up to a quarter, or by 0.04 × 10²¹ V/m² where it is small."]}, "run_times": {"this_property": ["r²SCAN single point with electric field gradients, 2 runs (10 atoms, 800 eV cutoff): 20 s (1,176 k-points) and 35 s (2,352 k-points) on 16 vCPUs (AMD EPYC).", "r²SCAN single point (10 atoms, 484 k-points): 21 s on 4 vCPUs (AMD EPYC).", "Together these used 16 vCPU-minutes."]}}